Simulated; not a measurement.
{"formula": "SrHgRe2O8", "space_group": "C2/m", "property": "band gap", "method": {"name": "HSE06, without phonons or spin–orbit coupling, but for the values that name the coupling", "program": "dft", "known_error": "In our tests on 25 oxides of early transition metals to which it gave 2 to 4 eV, HSE06 missed the measured gap, mostly an edge of absorption, by 0.4 eV on average, and was usually too wide."}, "notes": ["The change that spin–orbit coupling makes to the gap is from HSE06 made self-consistent with it.", "Coordinates of k are in the reciprocal axes of the conventional cell."], "caution": "The crystal's structure or ground state is in some doubt; see the notes after the results.", "values": {"band_gap_eV": 3.33, "gap_type": "direct", "valence_top_at": "zone-boundary point k = (0, 0, 0.5)", "conduction_bottom_at": "zone-boundary point k = (0, 0, 0.5)", "least_direct_gap_eV": 3.33, "band_gap_with_spin_orbit_eV": 3.31, "least_direct_gap_with_spin_orbit_eV": 3.31}, "structure": {"cell": {"a": 11.269, "b": 6.518, "c": 7.187, "beta": 89.65}, "sites": [["Sr", "2a", 0, 0, 0], ["Hg", "2c", 0, 0, 0.5], ["Re", "4i", 0.3344, 0, 0.7417], ["O", "4i", 0.1889, 0, 0.8214], ["O", "4i", 0.336, 0, 0.504], ["O", "8j", 0.0938, 0.283, 0.1769]], "relaxed_in": "r²SCAN+rVV10", "starting_structure": "a calculated one from the Alexandria database"}, "ground_state": {"method": "r²SCAN+rVV10", "program": "dft", "energy_above_hull_meV_per_atom": 93, "band_gap_eV": 2.84, "band_gap_with_spin_orbit_eV": 2.81, "magnetic_order": "none"}, "notes_on_the_results": {"notes": ["The remaining notes are on the crystal's structure and ground state.", "The crystal's structure is within 0.1 Å of space group P-3m1.", "The crystal's strongest bonds, judged by their lengths, formed layers before its relaxation, and now form a three-dimensional network."]}, "run_times": {"this_property": ["HSE06 single point with band energies (12 atoms, 36 k-points, bands at 4 k-points): 31 s on 16 vCPUs (Intel Xeon).", "HSE06 single point (12 atoms, 18 k-points): 12 s on 16 vCPUs (Intel Xeon).", "HSE06+SOC single point (12 atoms, 18 k-points): 64 s on 16 vCPUs (Intel Xeon).", "Together these used 29 vCPU-minutes."]}}